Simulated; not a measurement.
{"formula": "CaLaCrWO6", "space_group": "Pc", "property": "magnetic ordering temperature, exchange couplings and magnons", "method": {"name": "r²SCAN linear response, with a classical Monte Carlo", "program": "The DFT code and UppASD 6.0.2", "known_error": "On insulators it came within a fifth of the measured ordering temperature for 10 of 16 in our first test, but within a quarter for only 3 of 11 in a second, where it gave 0.5 to 5 times the measured one."}, "notes": ["The spins are turned slightly, with all the electrons free to relax, and the energy is mapped on E = −Σ J e·e over pairs of unit vectors, so a positive J favours parallel spins.", "In a ferrimagnet the Curie–Weiss temperature describes only the susceptibility far above the transition, and says little about the transition itself.", "The magnons are from linear spin-wave theory without anisotropy.", "The response is on a k-mesh of 108 points, with 212 empty bands and a smearing of 0.05 eV.", "Moments on 4d and 5d elements, here W, often shrink when they're turned far, which this model leaves out. Of the insulators on which we first tested this response against measurement, only one had such spins.", "The response leaves out the U with which the crystal was relaxed.", "The Curie–Weiss temperature is much rougher than an ordering temperature, and can have the wrong sign where couplings compete.", "A coupling's neighbours are the number of such pairs that an atom of its first site has, on average.", "For Cr, Mn, Fe and Ni, r²SCAN's couplings are about 1.1 to 1.7 times too strong (judging by Alaei et al., arXiv:2504.15764). Classical spins order too low, which partly hides that in the temperature.", "The values leave out spin–orbit coupling.", "The remaining notes are on the crystal's structure and ground state.", "The gap in r²SCAN+U may be too narrow, but a U on Mo or W can also open a gap in a crystal that is really a metal.", "The magnetic orders were compared without spin–orbit coupling, which is strong on W, and can change which is lowest.", "r²SCAN+U can choose the wrong magnetic order, or give one to a crystal that really has none."], "caution": "Some of these results are doubtful; see the notes after them.", "structure": {"cell": {"a": 5.516, "b": 5.611, "c": 9.573, "beta": 125.83}, "sites": [["Ca", "2a", 0, 0.2012, 0], ["La", "2a", 0.4799, 0.288, 0.5045], ["Cr", "2a", 0.7369, 0.2498, 0.2512], ["W", "2a", 0.2386, 0.2502, 0.7524], ["O", "2a", 0.0652, 0.0363, 0.2915], ["O", "2a", 0.3999, 0.4574, 0.2082], ["O", "2a", 0.4893, 0.0309, 0.707], ["O", "2a", 0.5773, 0.2659, 1.003], ["O", "2a", 0.909, 0.227, 0.4996], ["O", "2a", 0.9831, 0.4636, 0.7997]], "relaxed_in": "r²SCAN+U (U = 1 eV on Cr and 3 eV on W)", "starting_structure": "a calculated one from the Alexandria database"}, "values": {"curie_temperature_K": 367, "mean_field_temperature_K": 498, "curie_weiss_temperature_K": -386, "model_keeps_the_order": true, "magnon_bandwidth_meV": 158, "spin_wave_stiffness_meV_Å2": 1460, "exchange_stiffness_pJ_per_m": 4.9, "mean_spins_with_what_they_induce_μB": {"Cr": 2.73, "W": 1.72}, "chief_couplings": [{"pair": "Cr–W", "distance_Å": 3.87, "neighbours": 1, "spins": "opposed", "J_meV": -15.2}, {"pair": "Cr–W", "distance_Å": 3.89, "neighbours": 1, "spins": "opposed", "J_meV": -22.7}, {"pair": "Cr–W", "distance_Å": 3.93, "neighbours": 4, "spins": "opposed", "J_meV": {"from": -25.1, "to": -17.5}}, {"pair": "W–W", "distance_Å": 5.51, "neighbours": 4, "spins": "parallel", "J_meV": 1.0}, {"pair": "W–W", "distance_Å": 5.51, "neighbours": 2, "spins": "parallel", "J_meV": -0.7}, {"pair": "W–W", "distance_Å": 5.55, "neighbours": 4, "spins": "parallel", "J_meV": 1.0}, {"pair": "W–W", "distance_Å": 5.61, "neighbours": 2, "spins": "parallel", "J_meV": -4.2}, {"pair": "Cr–Cr", "distance_Å": 7.76, "neighbours": 2, "spins": "parallel", "J_meV": 1.5}]}, "ground_state": {"method": "r²SCAN+U", "program": "dft", "energy_above_hull_meV_per_atom": 74, "magnetic_order": "ferrimagnetic"}, "notes_on_the_results": {"notes": ["In this calculation it is an insulator, with a gap of 0.29 eV. That is judged on a k-mesh, between whose points so narrow a gap may close.", "All of one atom's couplings add up to: Cr +133, W +124 meV. In such a sum each counts as positive where it favours this order. The model fades them out between 7 and 14 Å, and each sum is of the faded ones, though the chief couplings are given whole. In the model, parallel spins lie 121 meV per spin above this order, with the structure held.", "In the model this order is stable against every small turn, so no spiral, canting or other order lies lower.", "With the same couplings, quantum spins that all had one S would have mean-field and Curie–Weiss temperatures (S + 1)/S times as large as these classical ones. But the model's moments differ in size, and if the real spins do too, no such factor holds.", "The remaining notes are on the crystal's structure and ground state.", "The lowest calculated mixture of competing phases rests on the fitted energy of W, with which that metal's compounds are usually off by 0.1 eV for each of its atoms, and seldom by over 0.3. Alloys and other metal-rich compounds of W are left out in r²SCAN+U, and one of them might lower the mixture.", "In rougher runs, whose k-points may differ, another magnetic order lies only 2.5 meV per Cr or W atom above the one that is given, and has a gap in r²SCAN+U that is about 0.5 eV wider."]}, "run_times": {"this_property": ["r²SCAN single point (20 atoms, 72 k-points, spin-polarised, light settings): 25 s on 16 vCPUs (AMD EPYC).", "r²SCAN single point with exchange couplings (20 atoms, 108 k-points, spin-polarised): 8.1 min on 16 vCPUs (AMD EPYC).", "UppASD, classical Heisenberg Monte Carlo temperature scan with the model's ground state and spin waves (4 spins and 360 couplings per cell, supercells of some thousands of spins): 28 s on 16 vCPUs (AMD EPYC).", "Together these used 2.4 vCPU-hours."]}}